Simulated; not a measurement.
{"formula": "Hf2AuZn2", "space_group": "P4/mbm", "property": "orbital make-up of the electronic states", "method": {"name": "r²SCAN, with Löwdin's projections of the states", "program": "our DFT code", "known_error": "In our tests on 61 crystals, our DFT code and VASP agreed within 0.05 eV on a centre and 1 point on a share nine times in ten, but another choice of orbitals often changes a share by 10 to 60% of itself, and typically moves a centre by 0.1 eV, or by 0.3 for an early metal's d and 0.7 for a metal's p."}, "notes": ["Our DFT code projects the states on free atoms' orbitals, made orthogonal by Löwdin's method, and our own script averages over energy, so counts and shares are approximate.", "A shell's centre is the mean energy of the middle 80% of its filled states, over all its element's atoms, and its marks are the means around their 10% and 90% points. Its count includes its share of the bonds, so a formally empty shell has one too.", "In our tests against measurement (in arXiv:1505.05245 and arXiv:2007.11150), r²SCAN put the d states of Zn and Cd 1.6 to 3.2 eV too high.", "Energies are from the Fermi level, and states are counted down to −12 eV, or −17 for Hf 5d and Zn 3d. A shell may have gaps between its marks, so its centre is a mean and needn't be a level. Weight in a distant band can pull a mark far out, and the centre too.", "Densities of states are of both spins, and are converged to about 5%, except beside narrow peaks and in dips. Those at the Fermi level are averaged over about 0.1 eV, so beside a steep edge they take in its tail.", "The rest of the states lies in shells that aren't named, such as most elements' outer s, or in no orbital, as between the atoms. Most metals' empty p shells aren't projected on, so their neighbours' counts and shares take in part of that weight.", "These states are calculated without spin–orbit coupling, which would split Au 5d and Hf 5d."], "values": {"filled_shells": {"Hf 5d": {"electrons_per_atom": 3.4, "centre_eV": -1.96, "lower_mark_eV": -6.2, "upper_mark_eV": -0.3}, "Au 5d": {"electrons_per_atom": 9.6, "centre_eV": -5.05, "lower_mark_eV": -6.5, "upper_mark_eV": -3.8}, "Zn 3d": {"electrons_per_atom": 9.9, "centre_eV": -7.47, "lower_mark_eV": -7.9, "upper_mark_eV": -6.8}}, "states_at_the_fermi_level_per_eV_per_atom": 0.47, "mean_states_per_eV_per_atom_in_ranges_from_the_fermi_level": {"−1.5 to 0 eV": 0.74, "−0.3 to 0 eV": 0.55, "0 to 0.3 eV": 0.45, "0 to 1.5 eV": 0.46}, "shares_at_the_fermi_level_percent": {"Hf 5d": 78, "Au 5d": 4, "Zn 3d": 2, "the rest": 16}, "states_at_the_fermi_level_per_eV_per_atom_of_its_element": {"Hf 5d": 0.92, "Au 5d": 0.096, "Zn 3d": 0.022}}, "structure": {"cell": {"a": 6.639, "c": 3.969}, "sites": [["Hf", "4g", 0.1697, 0.6697, 0], ["Au", "2b", 0, 0, 0.5], ["Zn", "4h", 0.3704, 0.8704, 0.5]], "relaxed_in": "r²SCAN", "starting_structure": "a calculated one from the Alexandria database"}, "ground_state": {"method": "r²SCAN", "program": "our DFT code", "energy_above_hull_meV_per_atom": 29, "magnetic_order": "none"}, "notes_on_the_results": {"notes": ["Within 1.5 eV of the Fermi level the density of states, per eV and atom and averaged over about 0.1 eV, is highest (1.06) at −0.75 eV. It stays above half of that from −1.43 to −0.12 eV. Within 1.5 eV of the Fermi level it is lowest (0.33) at +0.50 eV."]}, "run_times": {"this_property": ["Our DFT code, r²SCAN single point with density of states (10 atoms, 324 k-points, 1,700-point k-mesh for the density of states): 23 s on 16 vCPUs (AMD EPYC)."]}}